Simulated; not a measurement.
{"formula": "Ca2Y2Zn3", "space_group": "R-3m", "property": "Bader charges", "method": {"name": "r²SCAN, with Bader's analysis of the density", "program": "our DFT code", "known_error": "In our tests on over 100 crystals, our DFT code's and VASP's mean charges of an element differed by 0.01 e in the median, and by about 0.3 e at most, in perchlorates, where our DFT code's match a calculation with all the electrons."}, "notes": ["Sites are numbered by element in the order of the structure's list, and are given only where an element's atoms differ by 0.05 e or more.", "A Bader charge is not an oxidation state: in a salt it's usually smaller, and in an alloy it also counts how the atoms share the space.", "Our own script averages the atoms' charges, and gives any maximum of the density on a bond between two like atoms of a non-metal or metalloid to those atoms.", "Electrons between the atoms, as in an electride, count as an atom's unless the density has a maximum there."], "values": {"mean_charges_e": {"Ca": 1.22, "Y": 1.38, "Zn": -1.73}, "charges_of_unlike_sites_e": {"Zn1": -1.22, "Zn2": -1.99}, "mean_basin_volumes_Å3": {"Ca": 18.1, "Y": 20.1, "Zn": 35.5}}, "structure": {"cell": {"a": 5.008, "c": 25.267}, "sites": [["Ca", "6c", 0, 0, 0.1268], ["Y", "6c", 0, 0, 0.3763], ["Zn", "3a", 0, 0, 0], ["Zn", "6c", 0, 0, 0.2574]], "relaxed_in": "r²SCAN", "starting_structure": "a calculated one from the Alexandria database"}, "ground_state": {"method": "r²SCAN", "program": "our DFT code", "energy_above_hull_meV_per_atom": 76, "magnetic_order": "none"}, "run_times": {"this_property": ["Our DFT code, r²SCAN single point with Bader charges (7 atoms, 500 k-points): 15 s on 4 vCPUs (Intel Xeon)."]}}